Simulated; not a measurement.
{"formula": "Mg2NF", "space_group": "I4_1/amd", "property": "lattice thermal conductivity", "of": {"temperature_K": 300}, "method": {"name": "the phonons' Boltzmann equation with three-phonon, four-phonon and isotope scattering, and wave-like tunnelling between branches, on forces from r²SCAN", "program": "The DFT code, phono3py 4.13 and FourPhonon 1.3, with our own scripts for the force constants", "known_error": "In our test of r²SCAN near 300 K on 44 crystals that are bonded in three dimensions, it lay typically 13% above single crystals' measured values and 50% above polycrystals', and one in ten was off by a factor of 2."}, "notes": ["The crystal is taken as perfectly ordered, and any mixing of its elements on one kind of site, as in a solid solution, would usually lower the conductivity, and greatly if their masses differ widely.", "The conductivity is a mean over directions, for the perfect lattice as it is at 0 K, whether or not that survives to this temperature.", "The force constants were fitted to the forces in 90 randomly displaced supercells, with Born charges found by perturbation theory with r²SCAN.", "The strongest bonds set the cubic forces' share, which says little of a loosely held atom.", "The carriers' medians are weighted by the heat that each mode carries, and that of the free path needn't be the product of the other two. These medians follow whichever modes still carry the heat, so more scattering can raise them.", "Branches are counted from the lowest at each wavevector.", "The phonons' mesh has 1,210 wavevectors, and a listed mode's share of the heat is that of all its equivalent wavevectors together. The modes nearest Γ also stand for the longer waves that the mesh misses, so their shares, and those of the lowest frequencies, depend on the mesh. The four-phonon rates are sampled at random, so the lifetime and share of a mode that is scattered mostly that way can be far off.", "Tunnelling between branches is in the conductivity, and is left out of the shares of the heat and of the medians.", "The grains' walls are taken to scatter every phonon. The values by axis within one grain have the bulk crystal's tunnelling.", "Wavevectors q are in the reciprocal axes of the conventional cell.", "The remaining notes are on the crystal's structure and ground state.", "The gap in r²SCAN is typically 20 to 30% too narrow, by our tests."], "values": {"conductivity_W_per_m_K": 15, "conductivity_by_axis_W_per_m_K": {"a": 16, "b": 16, "c": 11}, "isotopically_pure_conductivity_W_per_m_K": 15, "conductivity_in_100_nm_grains_W_per_m_K": 8.2, "conductivity_by_axis_within_one_100_nm_grain_W_per_m_K": {"a": 9.5, "b": 9.5, "c": 5.7}, "frequency_below_which_heat_is_carried_in_100_nm_grains_cm-1": {"50%": 166, "90%": 357}, "percent_of_heat_by_the_lowest_three_branches_in_100_nm_grains": 49, "lattice_thermal_diffusivity_mm2_per_s": 5.0, "isochoric_heat_capacity_MJ_per_m3_K": 2.94, "heat_carriers": {"median_free_path_nm": 59, "median_speed_km_per_s": 5.2, "median_lifetime_ps": 10, "percent_of_heat_capacity_that_carries_half_the_heat": 0.45}, "frequency_below_which_heat_is_carried_cm-1": {"50%": 88, "90%": 267}, "percent_of_heat_by_frequency_cm-1": {"0 to 50": 24, "50 to 100": 28, "100 to 150": 14, "150 to 200": 11, "200 to 250": 10, "250 to 300": 4, "300 to 350": 1, "350 to 400": 2, "over 400": 4}, "percent_of_heat_by_branch": {"1": 16, "2": 36, "3": 18, "4": 8, "5": 5, "6": 5, "7 to 24": 12}, "modes_that_carry_the_most_heat": [{"branch": 2, "at": "q = (1/11, 0, 0)", "equivalent_wavevectors": 4, "frequency_cm-1": 46, "speed_km_per_s": 6.3, "lifetime_ps": 110, "percent_of_heat": 9.4}, {"branch": 2, "at": "q = (1/11, 0, 1/5)", "equivalent_wavevectors": 8, "frequency_cm-1": 59, "speed_km_per_s": 6.0, "lifetime_ps": 63, "percent_of_heat": 7.9}, {"branch": 1, "at": "q = (1/11, 0, 0)", "equivalent_wavevectors": 4, "frequency_cm-1": 38, "speed_km_per_s": 5.2, "lifetime_ps": 84, "percent_of_heat": 4.9}, {"branch": 2, "at": "q = (1/11, 1/11, 0)", "equivalent_wavevectors": 4, "frequency_cm-1": 54, "speed_km_per_s": 5.3, "lifetime_ps": 71, "percent_of_heat": 3.6}, {"branch": 1, "at": "q = (0, 0, 1/5)", "equivalent_wavevectors": 2, "frequency_cm-1": 36, "speed_km_per_s": 5.4, "lifetime_ps": 120, "percent_of_heat": 3.1}, {"branch": 2, "at": "q = (0, 0, 1/5)", "equivalent_wavevectors": 2, "frequency_cm-1": 36, "speed_km_per_s": 5.4, "lifetime_ps": 120, "percent_of_heat": 3.1}, {"branch": 3, "at": "q = (1/11, 0, 1/5)", "equivalent_wavevectors": 8, "frequency_cm-1": 80, "speed_km_per_s": 7.7, "lifetime_ps": 11, "percent_of_heat": 2.3}, {"branch": 3, "at": "q = (1/11, 1/11, 1/5)", "equivalent_wavevectors": 8, "frequency_cm-1": 112, "speed_km_per_s": 9.0, "lifetime_ps": 8.7, "percent_of_heat": 2.1}], "heat_capacity_weighted_anharmonic_linewidth_percent_of_frequency": 2.0, "cubic_forces_at_classical_thermal_displacements_percent_of_harmonic": 14, "four_phonon_percent_of_heat_carrying_phonons_scattering": 17, "tunnelling_percent_of_conductivity": 4}, "structure": {"origin_choice": 2, "cell": {"a": 4.173, "c": 10.054}, "sites": [["Mg", "8e", 0, 0.25, 0.0874], ["N", "4a", 0, 0.75, 0.125], ["F", "4b", 0, 0.25, 0.375]], "relaxed_in": "r²SCAN", "starting_structure": "a calculated one from the Materials Project"}, "ground_state": {"method": "r²SCAN", "program": "dft", "energy_above_hull_meV_per_atom": 4, "magnetic_order": "none"}, "notes_on_the_results": {"notes": ["The conductivity would be 27% higher without four-phonon scattering, and unchanged in the relaxation-time approximation.", "Our own correction for the longest sound waves, which phono3py's mesh samples poorly, gives 16% of the conductivity.", "Tunnelling isn't calculated again for the mean values without four-phonon scattering, with one isotope of each element and in grains, but is held at 0.53 W/(m K).", "By the fitted force constants, the lowest optical mode at Γ is 118 cm⁻¹, moving the atoms mostly along c, with 94% of its kinetic energy on F; and the lowest mode of the waves that double the cell, at q = (1/2, 0, 1/2), is 96 cm⁻¹, moving the atoms mostly along c, with 75% of its kinetic energy on F and 21% on Mg.", "A separate calculation of its harmonic spectrum, by frozen waves, found no imaginary mode at its own wavevectors."]}, "run_times": {"this_property": ["Drawing of randomly displaced supercells: 1 s on 4 vCPUs (AMD EPYC).", "r²SCAN single point, 94 runs: from 6 s (24 atoms, 9 k-points) to 22 s (40 atoms, 12 k-points) on 4 vCPUs (AMD EPYC), summing to 22 min.", "r²SCAN DFPT permittivity and Born charges with their ground state (8 atoms, 200 k-points, further k-points of its own for the field's response): 22 s on 4 vCPUs (AMD EPYC).", "phono3py and FourPhonon, phonon Boltzmann transport with three-phonon scattering and randomly sampled four-phonon processes, after a fit of force constants to given forces (8 atoms, 1,210 three-phonon q-points): 2.4 min on 16 vCPUs (Intel Xeon).", "Together these used 2.1 vCPU-hours."]}}